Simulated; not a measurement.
{"formula": "GeSb2Se4", "space_group": "R-3m", "property": "point defect", "of": {"defect": "Sb vacancy"}, "method": {"name": "r²SCAN+rVV10 supercell at one k-point, searched from several starting structures in PBEsol, corrected for its size, and set against HSE06's band edges", "program": "VASP 6.6.1, with our DFT code for the band edges and the permittivity, and pydefect 0.10.1 for the correction"}, "notes": ["At a charge of −1 or above, the vacancy's holes can bond the anions around it in many ways. So further starting structures brought those anions together, or moved one towards the empty site. The most promising new structures, if any, were also relaxed in r²SCAN+rVV10, and count where it finds them clearly lower. A still lower one isn't ruled out."], "caution": "Some of these results are doubtful; see the notes after them.", "structure": {"cell": {"a": 4.009, "c": 38.682}, "sites": [["Ge", "3a", 0, 0, 0], ["Sb", "6c", 0, 0, 0.4236], ["Se", "6c", 0, 0, 0.1302], ["Se", "6c", 0, 0, 0.2923]], "relaxed_in": "r²SCAN+rVV10", "starting_structure": "a calculated one from the Open Quantum Materials Database"}, "values": {"host_band_gap_eV": 0.41, "stable_charges": [0, -1, -2, -3], "transition_levels": [{"charges": "0/-1", "above_valence_band_eV": 0.0, "below_conduction_band_eV": 0.41, "kind": "shallow acceptor"}, {"charges": "-1/-2", "above_valence_band_eV": 0.0, "below_conduction_band_eV": 0.41, "kind": "shallow acceptor"}, {"charges": "-2/-3", "above_valence_band_eV": 0.01, "below_conduction_band_eV": 0.4, "kind": "shallow acceptor"}], "formation_energy_with_fermi_level_at_valence_band_top_eV": {"0": -0.31, "-1": -0.31, "-2": -0.31, "-3": -0.3}, "formation_energy_with_fermi_level_in_mid_gap_eV": -0.92, "growth_for_these_energies": {"favours_the_defect": "most", "chemical_potentials_from_elements_at_0_K_eV": {"Sb": -0.09}, "in_equilibrium_with": ["the phases into which the crystal would decompose, in its place", "solid GeSe from Alexandria", "solid Sb₂Se₃ from the Materials Project", "solid GeSe₂ from the Materials Project"]}, "opposite_growth": {"chemical_potentials_from_elements_at_0_K_eV": {"Sb": 0.0}, "in_equilibrium_with": ["the phases into which the crystal would decompose, in its place", "elemental Sb"], "adds_to_formation_energy_eV": 0.09}}, "ground_state": {"method": "r²SCAN+rVV10", "program": "our DFT code", "energy_above_hull_meV_per_atom": 30, "magnetic_order": "none"}, "notes_on_the_results": {"notes": ["Its formation energy is below zero at every Fermi level, so either the crystal takes up this defect in bulk, or a competing phase that would limit it isn't listed.", "Charges from +3 to −3 were calculated, in a supercell of 49 atoms whose images lie 10.6 Å apart. There, at one mean-value k-point, away from Γ, VASP relaxed 33 defect structures with PBEsol, and then, with r²SCAN+rVV10, the best at each charge that the defect held. A relaxation stops, often at its first step in the second functional, once it is predicted to gain under 4 meV more in the first or 8 meV in the second, and that gain is counted. One that runs out of steps may have up to 50 meV left. The size correction (after Kumagai and Oba) uses a static permittivity taken as 23 to over 200 by axis. In our DFT code's perturbation theory with r²SCAN a polar vibration is imaginary, at 23i cm⁻¹, perhaps only for want of k-points, and that vibration is taken as real and very soft. That functional gives this crystal a direct gap of only 0.29 eV, so the permittivity is a rough one, from a coarse k-mesh that avoids the points of high symmetry.", "Aligned by the mean electrostatic potential, HSE06's valence-band top lies 0.07 eV below r²SCAN+rVV10's, and its conduction-band bottom 0.07 eV above r²SCAN+rVV10's, whose gap is 0.27 eV with the supercell's settings. These values leave out spin–orbit coupling, which narrows the ground state's gap by 0.08 eV. Unless it is said below, a deep level stays put while those edges move, so its depth changes by that edge's shift.", "The level (0/−1) is shallow: no deeper state of its hole was found by a search that began in PBEsol, and a hydrogen-like model with a calculated band mass of 0.22 free-electron masses binds it by under 0.01 eV. The level (−1/−2) is shallow: no deeper state of its hole was found by a search that began in PBEsol, and a hydrogen-like model with a calculated band mass of 0.22 free-electron masses binds it by under 0.01 eV. The level (−2/−3) is shallow: no deeper state of its hole was found by a search that began in PBEsol, and a hydrogen-like model with a calculated band mass of 0.22 free-electron masses binds it by under 0.01 eV.", "At a charge of −3, its 6 nearest Se (at first 2.78 to 3.00 Å away) move by under 0.05 Å on average.", "These energies put the crystal 30 meV per atom above its competing phases of other formulas, which is within the functional's error, so it is taken as level with them, which narrows the chemical potentials' range or fixes them.", "With the Fermi level at the valence-band top, the formation energy is 1.82 eV at a charge of +3, 1.54 eV at +2 and 1.37 eV at +1. By these runs those charges are never stable, and in a larger cell the defect may not keep them.", "The remaining notes are on the crystal's structure and ground state.", "In r²SCAN+rVV10, a gap as narrow as this crystal's is often half the real one, or less."], "on_the_method": {"known_error": "This sort of defect wasn't checked systematically, but donors' levels deeper than 0.1 eV were 0.4 eV from measured ones on average, and anion vacancies' 0.6 eV; formation energies were 0.5 eV off for Schottky and Frenkel pairs, nearly all in halides, and a like calculation of neutral oxygen vacancies was 0.8 eV off."}}, "run_times": {"this_property": ["Our DFT code, r²SCAN single point, 2 runs (7 atoms): 5 s (64 k-points) and 7 s (256 k-points) on 4 vCPUs (AMD EPYC).", "Our DFT code, r²SCAN single point with band energies, 3 runs (7 atoms, 128 k-points): from 5 s (bands at 3 k-points) to 12 s (bands at 89 k-points) on 4 vCPUs, summing to 23 s.", "Our DFT code, HSE06 single point with band energies, 2 runs (7 atoms, 100 k-points): 28 min (bands at 3 k-points) and 29 min (bands at 5 k-points) on 16 vCPUs (AMD EPYC).", "Our DFT code, r²SCAN single point with band energies (7 atoms, 98 k-points, bands at 4 k-points): 7 s on 4 vCPUs (AMD EPYC).", "Our DFT code, r²SCAN DFPT permittivity and Born charges with their ground state (7 atoms, 64 k-points): 9.3 min on 4 vCPUs (AMD EPYC).", "Our DFT code, r²SCAN DFPT Γ-point phonons with their ground state (7 atoms, 64 k-points): 5.1 min on 16 vCPUs (AMD EPYC).", "pydefect, finite-size charge corrections, 37 runs: 2 to 4 s each on 4 vCPUs, summing to 1.8 min.", "Its runs, timed or not, include those on the perfect crystal, and any on an element, but not those behind its hull of competing phases."]}}